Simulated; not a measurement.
{"formula": "BiCuOSe", "space_group": "P4/nmm", "property": "the gap in a hybrid that is tuned to an exact condition in this crystal", "method": {"name": "an optimally tuned hybrid, starting from the crystal as relaxed in r²SCAN", "program": "Our DFT code; Quantum ESPRESSO 7.5 and the patched development version 8.0dev_s227 for the tuning; Wannier90 4.0.3", "run_in": "an optimally tuned hybrid", "in_general": "It is a PBE-based variant of Wing et al.'s hybrid (arXiv:2012.03278). Exact exchange has a share 1/ε∞ at long range. At short range it is tuned until removing an electron from a valence Wannier function costs its level's depth. Elements beyond Ni bring spin–orbit coupling. On 16 simple solids' measured cells, ours missed measured gaps by 0.13 eV on average, 0.4 at worst, allowing for omitted zero-point motion. Quantum ESPRESSO gives the energies, Wannier90 the function, pydefect the images' term and our DFT code the bands. Our own scripts find the share and the function's level and spread, and take spin–orbit coupling and off-mesh edges from a simpler hybrid."}, "notes": ["The crystal as relaxed in r²SCAN was calculated, with no atom moved, in a hybrid based on PBE whose share of exact exchange changes smoothly with the distance between electrons, from one value to another, and is half-way at 1.3 Å. That distance, set by a range parameter of 0.2 per bohr, is held fixed. Quantum ESPRESSO and Wannier90 tuned the share, and our DFT code gave the bands.", "None of the solids behind this hybrid's stated error has an element beyond Ba, so its error here may be larger."], "caution": "Some of these results are doubtful; see the notes after them.", "structure": {"origin_choice": 2, "cell": {"a": 3.916, "c": 9.035}, "sites": [["Bi", "2c", 0.25, 0.25, 0.3612], ["Cu", "2a", 0.75, 0.25, 0], ["O", "2b", 0.75, 0.25, 0.5], ["Se", "2c", 0.25, 0.25, 0.8276]], "relaxed_in": "r²SCAN", "starting_structure": "a calculated one from the Materials Project"}, "values": {"band_gap_by_the_optimally_tuned_hybrid_in_eV": null, "excess_of_the_least_direct_gap_over_the_band_gap_by_the_optimally_tuned_hybrid_in_eV": null, "tuned_share_of_exact_exchange_at_short_range_in_%": 25.6, "spread_of_the_Wannier_function_that_it's_tuned_on_in_Å²": 0.75}, "notes_on_the_results": {"notes": ["At long range the share is 7.7%, the inverse of the electronic permittivity, which by perturbation theory in r²SCAN is 12.9, the mean of the principal values 11.7, 13.5 and 13.5.", "The share at short range was tuned on a Wannier function of the topmost isolated valence bands (11 per formula unit). Of the functions nearest to Cu, which make up 43% of the levels near the valence top, it had the highest mean level in a first trial. Its centre is at Cu, and its spread is 0.75 Å². The functions nearest to Se make up 54%, and tuning on one of them could move the gap by a few tenths of an eV or more.", "In exact theory, taking an electron out of the highest filled level costs just that level's depth. A solid's bands are too spread out to show whether a hybrid obeys this, so it is asked of the function. In a cell of 40 atoms, with 0.18 eV added for the hole's periodic images, taking the electron out cost 0.16 eV more than the depth at a share of 23%, and 0.09 eV less than the depth at a share of 27%. A straight line through those gives the tuned share, 25.6%. An error of a tenth in the images' term would move that by 0.3 points.", "Band gap in the tuned hybrid, without spin–orbit coupling: 1.13 eV, indirect, from a point near k = (0.19, 0.17, 0.01) to Z. The least direct gap is 1.22 eV, at Z. Here k is in the reciprocal axes of the conventional cell.", "The gap with the coupling isn't given. The coupling leaves r²SCAN with a gap of only 0.21 eV, so this calculation can't rule out that it inverts the bands, which this hybrid would misjudge."]}, "run_times": {"this_calculation": ["Our DFT code, r²SCAN DFPT permittivity and Born charges with their ground state (8 atoms, 256 k-points, 1,014-point k-mesh for the density and further k-points of its own for the field's response): 49 s on 16 vCPUs (AMD EPYC).", "pydefect, image-charge correction: 2 s on 4 vCPUs (Intel Xeon).", "Our DFT code, PBE-based global hybrid single point (8 atoms, 147 k-points): 25 s on 16 vCPUs (Intel Xeon).", "Our DFT code, PBE-based global hybrid single point with band energies (8 atoms, 147 k-points, bands at 8 k-points): 71 s on 16 vCPUs (AMD EPYC).", "Our DFT code, range-separated hybrid single point (8 atoms, 147 k-points): 29 s on 16 vCPUs (Intel Xeon)."]}}